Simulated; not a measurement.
{"material": "amorphous Ge₃₀Sb₁₅Se₃₇Te₁₈", "family": "infrared chalcogenide glasses", "design": {"base": "Se", "second": "Ge", "second_percent": 30, "third": "Sb", "third_percent": 15, "fourth": "Te", "fourth_percent": 18}, "nominal_atomic_percent": {"Ge": 30.0, "Sb": 15.0, "Se": 37.0, "Te": 18.0}, "method": "One cell of this glass, which learned potentials quenched from the melt and DFT then relaxed. One cell's values scatter about the glass's. The melts were cooled under a load, which was chosen to bring six trial glasses near their measured densities. So fast a quench leaves more disorder than a real glass has, and the composition may really crystallise or unmix. VASP then calculated the cells in r²SCAN+rVV10 at one k-point, without spin. A cell counts as relaxed if no force is over 0.15 eV/Å. A learned potential proposes how the ions follow a strain or a field, and directions in which it slides are pinned. That can leave one cell's modulus a fifth too high. The moduli are Voigt's averages, an upper bound. Neighbours are counted within 0.4 Å of the sum of their covalent radii but not across four-membered rings, and their means are over the atoms. The mean bond length averages each kind of bond's median. The formation energy is from the elements' crystals and molecules, whose runs had their own cutoff and k-meshes, with no correction. The electrons' responses are plain r²SCAN's. The spectrum is of independent electrons on a finer mesh, with the empty bands raised by HSE06's shift. Tauc's line is fitted where α is 100,000 to 400,000 per cm. The index is at 1550 nm, from that spectrum alone. The index leaves out the defects' absorption, below the Tauc gap or under 0.25 eV in r²SCAN. A nearly gapless cell's index can be a fifth from the others'.", "check_against_measurements": {"summary": "Against measurements on chalcogenide films and glasses, this method's mean error, and its root-mean-square error in a change, were: density 3% low and 4% (32 cases, and 1 with no value); Young's modulus 14% low and 20% (32 cases); index 7% high and 11% (18 cases); dielectric constant κ 4% high and 24% (8 cases, and 2 with no value); Tauc gap 22% low and 29% (27 cases). Over amorphous materials of all sorts, they were 1% high and 2% for 50 bond lengths, and 1% high and 13% for 53 coordination numbers. Between like materials the Tauc gap did no better than predicting no change. There were too few cases to judge dielectric constant κ. No formation energy or thermal conductivity was compared.", "properties": {"density": {"bar": "met", "least_change_taken_as_resolved": "10%"}, "Young's modulus": {"bar": "missed, with an error in a change of 20%, against a bar of 13% and 44% for predicting no change", "least_change_taken_as_resolved": "22%"}, "refractive index": {"bar": "missed, with an error in a change of 11%, against a bar of 3.5% and 22% for predicting no change", "least_change_taken_as_resolved": "13%"}, "mean bond length": {"bar": "missed, with an error in a change of 2.7% among films, against a bar of 2% and 22% for predicting no change", "least_change_taken_as_resolved": "4%"}, "mean coordination number": {"bar": "missed, with an error in a change of 13% (15% among films), against a bar of 10% and 69% for predicting no change", "least_change_taken_as_resolved": "17%"}}, "failed": {"Tauc gap, between like materials": "an error in a change of 29%, against a bar of 9% and 24% for predicting no change"}}, "atoms_in_the_cell": {"Ge": 29, "Sb": 14, "Se": 36, "Te": 18}, "density_g_per_cm3": 5.133, "mean_coordination": 2.742, "mean_bond_length_angstrom": 2.584, "formation_energy_ev_per_atom": -0.092, "static_dielectric_constant": 24.007, "refractive_index": 3.744, "tauc_gap_ev": 0.823, "electronic_dielectric_constant": 12.731, "hse06_gap_between_levels_at_gamma_ev": 1.048, "failures": ["It gave no elastic constants. They came out unstable, which this method's noise can cause."], "structure_from_the_learned_potential": {"cubic_cell_side_angstrom": 14.27, "positions_angstrom": {"Ge": [[0.168, 4.376, 10.575], [10.421, 13.005, 9.981], [8.782, 6.046, 8.833], [1.166, 5.272, 7.067], [8.589, 2.998, 13.71], [5.368, 4.216, 14.085], [7.785, 10.528, 9.024], [11.799, 9.843, 6.06], [6.728, 3.241, 7.932], [9.015, 5.227, 2.997], [6.767, 4.035, 3.556], [12.808, 1.258, 10.968], [2.541, 10.111, 2.998], [10.226, 10.378, 2.743], [10.753, 8.991, 11.343], [1.516, 4.059, 4.05], [9.922, 2.459, 9.607], [1.386, 9.342, 6.361], [12.493, 9.638, 9.681], [11.929, 5.412, 10.37], [4.599, 0.371, 0.862], [1.021, 11.859, 5.95], [9.768, 13.437, 13.255], [4.028, 5.563, 1.321], [13.933, 12.404, 2.702], [7.037, 14.118, 8.764], [9.101, 7.689, 3.316], [8.696, 8.792, 5.523], [1.329, 7.811, 10.288]], "Sb": [[2.597, 7.642, 0.215], [12.987, 1.189, 3.103], [9.334, 13.94, 2.581], [5.062, 5.75, 11.038], [13.84, 7.32, 6.091], [0.56, 1.89, 5.245], [1.497, 2.832, 13.63], [5.469, 11.05, 12.351], [12.507, 5.478, 1.831], [13.687, 10.892, 13.219], [5.036, 7.303, 7.324], [3.002, 13.748, 12.182], [3.479, 0.696, 6.577], [6.662, 14.237, 4.42]], "Se": [[3.832, 7.924, 12.213], [13.179, 3.025, 1.254], [0.127, 10.557, 10.76], [10.036, 1.206, 0.566], [2.882, 11.17, 12.23], [8.24, 9.428, 1.864], [5.563, 13.72, 12.909], [0.856, 1.904, 10.791], [9.639, 11.062, 5.006], [10.095, 8.31, 7.333], [3.077, 4.675, 5.764], [10.899, 4.562, 8.312], [11.899, 0.772, 8.854], [11.426, 8.364, 3.123], [8.905, 12.62, 8.002], [2.114, 5.431, 9.297], [3.086, 8.702, 4.827], [8.858, 0.278, 11.246], [12.283, 11.267, 8.03], [9.82, 6.81, 11.254], [13.908, 3.391, 7.139], [5.67, 11.667, 9.848], [4.018, 2.872, 12.597], [7.446, 4.043, 10.053], [4.137, 9.46, 1.367], [6.842, 5.674, 12.935], [0.779, 5.235, 12.811], [5.515, 6.136, 3.055], [6.727, 2.774, 1.142], [11.903, 9.03, 13.438], [8.269, 1.612, 7.253], [11.404, 12.175, 1.731], [13.143, 12.467, 5.07], [2.131, 13.983, 0.314], [13.35, 7.558, 8.849], [5.09, 1.959, 4.487]], "Te": [[1.554, 13.278, 8.059], [2.901, 3.277, 1.994], [8.871, 10.711, 11.536], [10.556, 1.299, 4.473], [4.43, 2.26, 8.74], [11.313, 4.976, 4.306], [0.091, 9.665, 2.318], [0.674, 6.419, 3.324], [9.701, 5.293, 0.475], [2.617, 12.577, 3.942], [7.109, 5.275, 6.327], [6.415, 7.847, 9.72], [6.211, 9.393, 5.811], [12.545, 13.663, 12.865], [2.832, 9.304, 8.528], [5.46, 12.934, 6.679], [5.816, 12.627, 2.254], [11.419, 3.183, 12.044]]}}, "structure_relaxed_by_dft": {"cubic_cell_side_angstrom": 14.253, "positions_angstrom": {"Ge": [[0.079, 4.233, 10.741], [10.379, 12.97, 10.066], [8.929, 6.132, 8.536], [1.221, 5.358, 7.074], [8.614, 3.162, 13.571], [5.343, 4.273, 14.054], [7.855, 10.39, 9.267], [11.807, 10.029, 5.798], [6.679, 3.152, 7.851], [9.011, 5.131, 2.958], [6.657, 4.153, 3.533], [12.893, 1.045, 11.147], [2.356, 10.196, 2.808], [9.803, 10.398, 2.736], [10.91, 9.111, 11.364], [1.537, 4.088, 4.054], [10.189, 2.468, 9.604], [1.345, 9.421, 6.269], [12.432, 9.828, 9.544], [12.078, 5.637, 10.218], [5.005, 14.235, 1.245], [0.831, 11.926, 5.844], [9.401, 13.524, 13.284], [4.029, 5.667, 1.304], [13.721, 12.498, 2.559], [6.898, 14.083, 8.97], [8.933, 7.59, 3.322], [8.61, 8.647, 5.595], [1.392, 7.934, 10.308]], "Sb": [[2.48, 7.627, 0.087], [12.902, 1.33, 3.125], [9.012, 0.072, 2.451], [5.377, 5.271, 10.695], [13.823, 7.324, 6.014], [0.596, 1.867, 5.282], [1.606, 2.68, 13.72], [5.291, 10.406, 12.49], [12.543, 5.601, 1.726], [13.955, 11.013, 13.023], [4.957, 7.377, 7.44], [3.585, 13.739, 12.255], [3.602, 0.818, 6.26], [6.813, 13.538, 4.852]], "Se": [[3.763, 7.807, 12.11], [13.26, 3.092, 1.248], [0.036, 10.994, 10.453], [10.107, 1.384, 0.478], [2.869, 11.225, 12.121], [7.887, 9.286, 1.95], [5.918, 13.14, 13.358], [0.974, 1.515, 11.057], [9.45, 10.959, 5.087], [10.076, 8.156, 7.356], [3.111, 4.855, 5.711], [11.07, 4.624, 8.245], [12.003, 0.656, 8.972], [11.193, 8.476, 3.003], [8.732, 12.539, 8.165], [2.063, 5.616, 9.318], [3.099, 9.016, 4.711], [8.866, 0.417, 11.181], [12.022, 11.39, 7.856], [10.042, 6.916, 11.077], [14.103, 3.35, 7.249], [5.663, 11.297, 10.073], [4.07, 2.883, 12.562], [7.479, 3.778, 10.007], [4.012, 9.47, 1.274], [6.816, 5.669, 12.821], [0.775, 5.146, 12.931], [5.604, 6.386, 2.905], [6.792, 2.853, 1.08], [12.322, 9.012, 13.287], [8.096, 1.372, 7.282], [10.775, 12.323, 1.769], [12.87, 12.395, 4.944], [2.477, 14.03, 0.331], [13.34, 7.728, 8.802], [5.536, 1.446, 4.361]], "Te": [[1.283, 13.601, 7.75], [3.09, 3.302, 2.123], [8.923, 10.655, 11.844], [10.426, 1.368, 4.471], [4.268, 2.395, 8.528], [11.387, 5.081, 4.224], [14.175, 9.709, 2.129], [0.702, 6.468, 3.297], [9.692, 5.428, 0.45], [2.187, 12.72, 3.648], [7.154, 5.242, 6.31], [6.487, 7.687, 9.765], [6.239, 9.531, 6.144], [12.317, 13.516, 13.039], [2.833, 9.465, 8.453], [5.057, 12.755, 6.988], [5.821, 12.046, 2.661], [11.622, 3.201, 11.973]]}}, "run_times": ["melt and quench on a learned NEP in LAMMPS, and an anneal on PET-MAD-S 1.6, 6 runs (97 to 103 atoms): 1,098 to 1,188 s each on 4 vCPUs (AMD EPYC).", "r²SCAN+rVV10 relaxation in VASP, 6 runs (97 to 103 atoms): 519 to 1,189 s each on 16 vCPUs (AMD EPYC).", "r²SCAN response to a field in VASP, 4 runs (97 to 103 atoms): 1,110 to 5,992 s each on 16 vCPUs (AMD EPYC).", "r²SCAN+rVV10 force constants in VASP, 4 runs (97 to 103 atoms): 527 to 1,047 s each on 16 vCPUs (AMD EPYC, Intel Xeon).", "r²SCAN+rVV10 elastic constants in VASP, 5 runs (97 to 103 atoms): 610 to 1,090 s each on 16 vCPUs (AMD EPYC, Intel Xeon).", "HSE06 levels in VASP, 4 runs (97 to 103 atoms): 160 to 300 s each on 16 vCPUs (AMD EPYC, Intel Xeon).", "r²SCAN optical spectrum in VASP, 4 runs (97 to 103 atoms): 339 to 609 s each on 16 vCPUs (AMD EPYC).", "r²SCAN+rVV10 elastic constants in VASP, with no result: 1,395 s on 16 vCPUs (AMD EPYC)."]}